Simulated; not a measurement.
{"formula": "Mg2ZnMnO4", "space_group": "I-42m", "property": "relaxed structure and formation energy", "method": {"name": "r²SCAN+U (U = 1.7 eV on Mn)", "program": "dft", "known_error": "On oxides and halides with a U in our tests, it missed measured formation enthalpies by 0.03 eV per atom and volumes by 1% on average. Its competing phases and elements may have used any of our builds. Put on one zero, their energies agreed within 0.13 meV per atom in nine of ten, but about one magnetic run in fifty ended in another state."}, "notes": ["A learned potential took the relaxation's first steps, and DFT finished it. No distortion of lower symmetry was looked for, except any that an order of spins or orbitals brings, so the crystal may be unstable against one.", "The hull is built from a list of measured and predicted phases of these elements, in the same method. Most of those were relaxed by a learned potential and then loosely by DFT, which in a few left the potential's cell as it was.", "The energies of the metals with a U, and of O₂, F₂ and Cl₂, each have a shift that is fitted to measured formation enthalpies.", "The formation energy is relative to hcp Mg, hcp Zn, Mn's fitted energy and O₂'s fitted energy.", "Our list of phases has no other structure of this formula, so none was compared.", "Its gap is called direct or indirect in the zone of the magnetic cell, which is twice as large as the crystal's primitive cell and folds its bands.", "In our tests on oxides of divalent Mn or Ni, the gap in r²SCAN with a U was mostly too narrow, by up to 1.8 eV.", "r²SCAN+U can choose the wrong magnetic order, or give one to a crystal that really has none."], "values": {"formation_energy_eV_per_atom": -2.362, "energy_above_hull_meV_per_atom": 82, "band_gap_eV": 1.76, "gap_is_direct": true, "least_direct_gap_eV": 1.76, "density_g_per_cm3": 3.96, "volume_Å3_per_atom": 12.21, "magnetic_order": "antiferromagnetic", "kind_of_order_is_decided_in_this_method": true, "net_moment_μB_per_formula_unit": 0.0, "dimensions_of_bonding": 3, "is_polar": false, "nearest_neighbours_Å": {"Mg–O": 1.97, "Zn–O": 1.98, "Mn–O": 2.06}, "neighbours": {"Mg": "4 O at 1.97 Å [MgO₄ tetrahedron]", "Zn": "4 O at 1.98 Å [ZnO₄ tetrahedron]", "Mn": "4 O at 2.06 Å [MnO₄ tetrahedron]", "O": "2 Mg at 1.97 Å, 1 Zn at 1.98 Å and 1 Mn at 2.06 Å"}, "shortest_distances_of_other_pairs_Å": {"Mg–Zn": 3.25, "Mg–Mn": 3.25, "Mg–Mg": 3.26, "Zn–Mn": 3.26}, "lowest_mixture_of_other_formulas": [{"formula": "MgO", "space_group": "Fm-3m", "share_of_atoms": 0.5, "formation_energy_eV_per_atom": -3.047, "structure_is_from": "the Materials Project"}, {"formula": "MnO", "space_group": "Fm-3m", "share_of_atoms": 0.25, "formation_energy_eV_per_atom": -1.97, "structure_is_from": "the Materials Project"}, {"formula": "ZnO", "space_group": "P6_3mc", "share_of_atoms": 0.25, "formation_energy_eV_per_atom": -1.71, "structure_is_from": "the Materials Project"}], "energy_above_that_mixture_meV_per_atom": 82}, "structure": {"cell": {"a": 4.617, "c": 9.164}, "sites": [["Mg", "4d", 0, 0.5, 0.25], ["Zn", "2a", 0, 0, 0], ["Mn", "2b", 0, 0, 0.5], ["O", "8i", 0.2429, 0.2429, 0.1294]], "relaxed_in": "r²SCAN+U (U = 1.7 eV on Mn)", "before_relaxation": {"source": "a calculated one from the Alexandria database", "space_group": "I-42m", "cell": {"a": 4.681, "c": 9.293}, "sites": [["Mg", "4d", 0, 0.5, 0.25], ["Zn", "2a", 0, 0, 0], ["Mn", "2b", 0, 0, 0.5], ["O", "8i", 0.2432, 0.2432, 0.13]]}}, "notes_on_the_results": {"notes": ["Through its 4 O, Mg shares corners with 4 Mg (Mg–O–Mg 112°), 4 Zn and 4 Mn. Through its 4 O, Zn shares corners with 8 Mg and 4 Mn. Through its 4 O, Mn shares corners with 8 Mg and 4 Zn.", "Occupations of the d shells' natural orbitals, out of 1 for each spin, with U = 1.7 eV on Mn: Mn, majority 1.00 × 2, 0.99 × 3 and minority 0.08 × 3, 0.04 × 2."]}, "run_times": {"relaxation_and_ground_state": ["The learned potential PET-OMat, first guess at the structure, which DFT may not use (8 atoms): 10 s on 4 vCPUs (AMD EPYC).", "r²SCAN+U single point, 8 runs (spin-polarised): from 7 s (8 atoms, 5×5×5 k-mesh, light settings) to 19 s (8 atoms, 432 k-points) on 4 vCPUs (AMD EPYC), summing to 1.7 min.", "r²SCAN+U single point (16 atoms, 216 k-points, spin-polarised): 13 s on 16 vCPUs (AMD EPYC).", "r²SCAN+U relaxation (8 atoms, 5×5×5 k-mesh, spin-polarised, 5 steps): 13 s on 4 vCPUs (AMD EPYC).", "r²SCAN+U single point with band energies, 2 runs (16 atoms, 216 k-points, spin-polarised): 14 s (bands at 10 k-points) and 20 s (bands at 76 k-points) on 16 vCPUs (AMD EPYC).", "Together these used 21 vCPU-minutes."]}}